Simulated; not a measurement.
{"material": "amorphous La₅₄Hf₄₆ oxynitride with 15% N", "nominal_atomic_percent": {"Hf": 17.63, "La": 20.7, "N": 9.25, "O": 52.42}, "how_its_cells_were_made": "The learned potential PET-MAD-S 1.6 cooled 6 melts of about 100 atoms (starting temperature 4400 to 4500 K) at 97 to 99 K/ps, with its pressure corrected to DFT's, to 45% of their starting temperature, and then to 300 K in a few ps. VASP, in r²SCAN+rVV10 without spin, then relaxed each glass's atoms and volume at 0 K. Springs kept the hot anions from pairing. So fast a quench leaves more disorder than a real glass has, and the composition may really crystallise or unmix.", "cell": "Number 3 of 6. One cell's values scatter about the glass's.", "atoms_in_the_cell": {"Hf": 18, "La": 20, "N": 10, "O": 51}, "structure": {"method": "A learned potential's quench, last relaxed in r²SCAN+rVV10 by our DFT code.", "cubic_cell_side_angstrom": 11.469, "positions_angstrom": {"Hf": [[5.66, 7.37, 8.46], [7.99, 3.43, 4.15], [3.24, 10.25, 7.97], [1.64, 5.57, 4.88], [10.24, 2.31, 9.79], [4.62, 1.43, 9.42], [9.36, 6.0, 2.35], [8.9, 8.01, 8.4], [2.41, 2.67, 3.93], [7.64, 3.85, 0.82], [7.56, 11.11, 9.0], [2.29, 11.27, 2.63], [4.98, 10.65, 0.23], [0.14, 10.98, 7.93], [4.14, 4.84, 10.18], [6.51, 9.64, 6.32], [4.57, 5.15, 6.1], [7.94, 0.55, 0.4]], "La": [[1.95, 3.28, 8.02], [1.48, 7.18, 7.82], [4.9, 1.27, 6.06], [10.08, 5.29, 6.51], [1.71, 0.84, 11.06], [2.99, 7.95, 10.89], [8.93, 0.93, 6.08], [4.68, 5.53, 2.2], [0.79, 8.03, 2.3], [10.6, 9.05, 5.42], [5.28, 1.83, 2.46], [3.76, 8.5, 4.86], [7.21, 7.34, 11.41], [7.34, 4.01, 8.11], [7.11, 6.78, 4.74], [10.42, 1.78, 2.11], [1.46, 4.31, 1.33], [7.95, 9.67, 2.96], [10.71, 9.81, 11.14], [10.61, 5.83, 10.54]], "N": [[6.28, 0.49, 10.4], [3.71, 0.29, 1.23], [4.54, 10.25, 6.43], [3.43, 2.87, 10.15], [3.51, 3.54, 2.56], [6.97, 9.1, 8.43], [3.26, 3.61, 5.73], [1.24, 1.54, 2.48], [1.5, 9.61, 7.15], [8.62, 5.6, 0.43]], "O": [[8.38, 10.11, 5.22], [10.76, 0.84, 11.18], [0.11, 3.44, 11.0], [1.99, 9.56, 3.73], [5.11, 6.79, 10.34], [2.34, 6.49, 3.18], [2.41, 5.49, 9.21], [7.61, 7.3, 2.34], [0.28, 6.96, 5.26], [5.68, 2.41, 8.09], [3.29, 0.94, 7.92], [4.73, 8.75, 0.72], [8.95, 5.39, 4.31], [3.53, 0.92, 4.05], [10.01, 9.76, 8.21], [0.71, 7.72, 11.2], [3.15, 5.64, 0.34], [0.82, 4.85, 6.75], [4.86, 6.22, 4.36], [9.3, 11.11, 1.68], [3.7, 8.33, 8.63], [9.74, 4.08, 8.85], [0.88, 4.05, 3.81], [6.63, 4.28, 2.7], [7.51, 6.43, 8.76], [9.0, 1.07, 8.59], [10.64, 6.83, 8.31], [4.99, 5.27, 8.16], [5.65, 7.58, 6.49], [7.49, 1.98, 1.78], [6.51, 2.0, 4.54], [8.69, 3.34, 6.2], [1.02, 10.52, 9.74], [6.54, 10.98, 1.51], [0.35, 1.56, 8.58], [3.0, 6.54, 6.13], [9.26, 7.9, 10.43], [3.8, 10.89, 9.99], [10.07, 8.18, 3.1], [9.21, 3.9, 2.32], [1.17, 10.28, 1.19], [9.27, 1.88, 4.05], [5.86, 4.35, 11.4], [6.9, 0.05, 7.04], [8.5, 10.47, 10.63], [6.07, 9.04, 4.36], [11.21, 5.94, 1.63], [6.53, 4.71, 5.87], [10.97, 11.33, 6.05], [8.53, 2.48, 11.0], [8.86, 7.55, 6.38]]}}, "density": {"method": "The volume that VASP's r²SCAN+rVV10 gave after the learned potential's quench.", "known_error": "It was 4% from the measured density (root mean square) in 45 oxide glasses and dense films.", "g_per_cm3": 7.65}, "thermal_conductivity": {"method": "Calculated by the harmonic theory of Allen and Feldman, in r²SCAN+rVV10 without spin, by our plane-wave PAW DFT code. That relaxed the cell's atoms again at its volume, to 0.003 eV/Å, and found its force constants by perturbation theory, at 500 eV and Γ. They were interpolated to 4×4×4 wavevectors, with the long-ranged forces of the Born charges. A mode's diffusivity sums its couplings to the others by the heat flux, and we gave that sum's delta function a Gaussian's standard deviation of 0.93 meV, which is four spacings of the lower half of the modes. The modes have Bose–Einstein statistics, and the structure is frozen at every temperature. Anharmonicity, the long free paths of sound waves, any electrons' heat and a film's interfaces are left out.", "known_error": "It usually reads low, and it failed its check on films. For about 55 bulk oxide glasses at room temperature, it gave a median 0.8 of the measured value, and 0.65 to 1.1 for eight in ten. About a quarter of those were measured as diffusivities, which we multiplied by our own heat capacities. For 19 oxide and nitride films the median was 0.8 too, but that range was 0.5 to 1.6, and it predicted the changes between one laboratory's films no better than assuming none. In–Zn and In–Ga–Zn oxides read 0.45 to 0.75, and no oxide of Hf or Zr could be checked. Other temperatures are nearly unchecked, and the cold values can be much lower still, as Si₃N₄'s was at 100 K.", "cautions": ["Some of these results are doubtful; see the notes after them."], "at_300_k_w_per_m_k": 0.73, "along_x_y_and_z_at_300_k_w_per_m_k": [0.771, 0.721, 0.698], "by_temperature_w_per_m_k": {"100 K": 0.41, "150 K": 0.537, "200 K": 0.626, "250 K": 0.688, "300 K": 0.73, "400 K": 0.781, "500 K": 0.808, "600 K": 0.824}, "notes_on_the_results": {"cautions": ["In this cell, some interpolated modes away from Γ are imaginary, and are left out."]}}, "dielectric_response": {"method": "Perturbation theory in r²SCAN+rVV10 by our DFT code, on a shifted 2×2×2 mesh, with the ions' part from the harmonic modes at Γ. One soft mode can dominate that part in a cell.", "known_error": "These weren't themselves checked against measurements. In 356 oxide cells both constants were a median 2% above those of a method in VASP, whose static constant erred by about 25% against measured oxides. That one was 1.6 to 1.8 times too high for five of nine films with much La or Zr, and only 0.4 to 0.6 of the four highest measured constants, those of Nb₂O₅, SrTa₂O₆, LaLuO₃ and a bismuth borate.", "electronic_dielectric_constant": 4.69, "static_dielectric_constant": 23.8, "mean_born_charges_e": {"Hf": 4.56, "La": 4.18, "N": -3.08, "O": -2.65}}, "run_times": ["r²SCAN+rVV10 relaxation, perturbation theory with a field and Allen–Feldman sums in our DFT code (99 atoms): 577 s on 16 vCPUs (AMD EPYC)."]}